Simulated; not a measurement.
{"title": "an adsorbed MoOCl₃ taking Cl from the terrace, and leaving as MoOCl₄, on Mo(110) with 1 Cl on the cell's terrace", "sort": "a metal adatom's uptake of a ligand, and its desorption", "process": "chemical etching, by neutral molecules or atoms in a vacuum, with no ions, light or solvent", "equation": "*MoOCl₃ + *Cl → MoOCl₄(g)", "notation": "A star marks an atom or group that is bound to the metal, and (g) one molecule in the gas. The adatom is written with every ligand that touches it, whether or not that also touches the terrace.", "surface": "Mo(110), with one Mo adatom as *MoOCl₃, and 1 further Cl on the terrace in each cell (0.9 per nm²). A learned potential relaxed 240 arrangements, and DFT 3 of the lowest that have just those ligands on the adatom, a further Cl near it and a whole terrace. The lowest that kept those ligands and the terrace in DFT began the search for paths. But the energies count from a form that r²SCAN+rVV10 puts about 0.12 eV lower. It came from a later check, which compared the minima that DFT had already met with any new ones that a learned potential proposed and DFT relaxed, with the further Cl at any distance. Another may be lower still.", "series": [{"series": "A metal's adatom takes a ligand from the terrace and desorbs (the element that it takes: Cl; the atoms of that element that it already has: 3; its other ligands, which are O atoms: 1; the atoms of that element on the cell's terrace: 1)", "what_changes": "the metal and its face", "here": "Mo on Mo(110)"}, {"series": "A metal's adatom takes a ligand from the terrace and desorbs (the metal and its face: Mo on Mo(110); the atoms of that element that it already has: 3; its other ligands, which are O atoms: 1; the atoms of that element on the cell's terrace: 1)", "what_changes": "the element that it takes", "here": "Cl"}, {"series": "A metal's adatom takes a ligand from the terrace and desorbs (the metal and its face: Mo on Mo(110); the element that it takes: Cl; its other ligands, which are O atoms: 1; the atoms of that element on the cell's terrace: 1)", "what_changes": "the atoms of that element that it already has", "here": 3}, {"series": "A metal's adatom takes a ligand from the terrace and desorbs (the metal and its face: Mo on Mo(110); the element that it takes: Cl; the atoms of that element that it already has: 3; the atoms of that element on the cell's terrace: 1)", "what_changes": "its other ligands, which are O atoms", "here": 1}, {"series": "A metal's adatom takes a ligand from the terrace and desorbs (the metal and its face: Mo on Mo(110); the element that it takes: Cl; the atoms of that element that it already has: 3; its other ligands, which are O atoms: 1)", "what_changes": "the atoms of that element on the cell's terrace", "here": 1}], "method": {"slab": "The slab was cut from the bulk crystal, with 4 atomic layers. The lowest 2 are held at the bulk's places. For this record DFT relaxed all but the 32 held atoms of the slab's 70 (Mo₆₅OCl₄), in a periodic cell of 10.89 by 10.89 Å at 109° (1.12 nm²) that is 22.5 Å high.", "dft": "Plane-wave PAW DFT, with a cutoff of 540 eV (around which the plane waves fade out), a 3×3 mesh of k-points centred on Γ, Gaussian smearing of 0.2 eV and a dipole correction. Each gas is one molecule in a box, at the same cutoff. Structures were converged on r²SCAN+rVV10's own forces, to 0.03 eV/Å unless a doubt says otherwise, by our optimiser, in which a learned potential only chooses the next point. Each energy is then a single point with a search for lower electronic states, magnetic ones included. The values in rev-vdW-DF2 and RPBE are such single points on r²SCAN+rVV10's structures, and not those methods' own minima or saddles. RPBE has no dispersion term, so can put a state that dispersion binds, as it does a large adsorbed molecule, far too high.", "search": "Paths were searched with the potential PET-MAD (PET-MAD-S 1.6, learned from r²SCAN without spin), with D3(BJ) added. From 2 choices of reacting atoms it relaxed 282 poses with the bonds half made, tried to climb from 1 of them to saddles, and drove the bonds from 30 other starts, and found 20 paths, repeats included. The choices were of these sorts: with Cl pulled along the terrace; with Cl pulled off the terrace. 4 of the lowest paths were then tried in DFT. A path, or another reaction altogether, may exist. Beside those counts, a second search from 20 new starts, with another learned potential, offered DFT no further path.", "zero_point_terms": "They are harmonic, from the vibrations of 9 atoms at and around the reacting bonds, with all the others held.", "warnings": "The optimiser's points go through the program's interface for dynamics, which can warn of a trajectory's energy whenever the search jumps to an unrelated structure. A real change of electronic state at a given structure shows against its single point, and is then listed as a doubt."}, "known_errors": ["This sort of step hasn't been checked against measurements. In a related check of 14 measured bonds of H, O, Cl and I atoms to metals, r²SCAN+rVV10 overbound by a mean 12% (28% in the four with a halogen), where RPBE erred by 5%.", "In 25 such steps whose site and path were searched again, from other seeds and harder, the barrier moved by a mean 0.09 eV (16%). It fell by 0.1 to 0.2 eV in four, and rose by 0.1 to 0.5 eV in six. ", "Energies are electronic ones, extrapolated to no smearing, with no zero-point, thermal or entropy terms and no spin–orbit coupling. They hold for this slab and coverage, and the slab's size wasn't varied for this case.", "The adatom stands for one that a step edge, an ion or earlier etching has supplied, and the cost of making it isn't included. Real metals often etch through a thicker reacted layer, or as dimers and trimers, which weren't calculated."], "reacting_bonds": {"mechanism_searched": "The adatom binds one more Cl, which may also stay bound to the terrace. The path ends at the adsorbed MoOCl₄, if that has a minimum, and the desorption is then given only as an energy.", "bonds_to_form": ["Mo65–Cl70"], "bonds_free_to_break_or_stay": ["Mo54–Cl70", "Mo55–Cl70", "Mo59–Cl70"]}, "outcome": "No path for this step was found, so the barrier is unknown. The search ended thus: “It reacted in another way first.” The product is the lowest that a separate search with the potential found, relaxed by DFT.", "values": [{"quantity": "barrier", "definition": "No path was found.", "eV": null}, {"quantity": "reaction energy", "definition": "The energy of the products apart less that of the surface before the step. It's negative where the step releases energy.", "eV": {"r²SCAN+rVV10": 7.96, "rev-vdW-DF2": 7.18, "RPBE": 4.78}, "agreement": "The slab's 2 methods with dispersion agree on the sign, and span 0.78 eV, or 10% of r²SCAN+rVV10's value. RPBE, without dispersion, has the same sign as r²SCAN+rVV10.", "zero_point_term_to_add_eV": {"r²SCAN+rVV10": 0.01}}, {"quantity": "reaction energy to the lowest adsorbed product found", "definition": "The energy of the lowest adsorbed product of a separate search, to which no path was calculated, less that of the surface before the step. In it the adatom is on 4 terrace atoms, and has O at 2.14 Å (on 3 terrace atoms), Cl at 2.36 Å (clear of the terrace), Cl at 2.55 Å (on 2 terrace atoms), Cl at 2.56 Å (on 3 terrace atoms) and Cl at 2.57 Å (on 3 terrace atoms).", "eV": {"r²SCAN+rVV10": 1.17, "rev-vdW-DF2": 1.1, "RPBE": 0.91}, "agreement": "The slab's 2 methods with dispersion agree on the sign, and span 0.07 eV, or 6% of r²SCAN+rVV10's value. RPBE, without dispersion, has the same sign as r²SCAN+rVV10."}, {"quantity": "desorption energy from the lowest adsorbed product found", "definition": "The energy of the products apart less that of this adsorbed product. No barrier to it was searched for.", "eV": {"r²SCAN+rVV10": 6.79, "rev-vdW-DF2": 6.07, "RPBE": 3.87}, "agreement": "The slab's 2 methods with dispersion agree on the sign, and span 0.72 eV, or 11% of r²SCAN+rVV10's value. RPBE, without dispersion, has the same sign as r²SCAN+rVV10."}], "states": {"about": "All of these are r²SCAN+rVV10's, unless a key names another method. An atom's number is its place in the cell, and a bonded neighbour is any atom within about 1.3 times the sum of the covalent radii, which at a saddle can be a mere contact. Energies count from the surface before the step, with any arriving gas far away. Where a molecule has no bound empty level, its LUMO is a state of its box. A d band's centre is taken from 10 eV below the Fermi level to 5 eV above. The dipole is the whole cell's, and is positive where its positive end is on top.", "in_order": [{"state": "the surface before the step", "is": "a minimum", "energy_eV": 0.0, "lengths_Å": {"Mo65–Cl70": 6.1, "Mo54–Cl70": 4.64, "Mo55–Cl70": 2.58, "Mo59–Cl70": 3.51}, "bonded_neighbours_Å": {"Mo54": "10 Mo at 2.67 to 3.19, Cl69 2.69", "Mo55": "Cl70 2.58, 10 Mo at 2.61 to 3.14", "Mo59": "10 Mo at 2.63 to 3.16", "Mo65": "O66 2.16, Mo50 2.41, Mo49 2.60, Mo61 2.67, Mo62 3.37, Cl67 2.45, Cl68 2.57, Cl69 2.60", "Cl70": "Mo56 2.50, Mo55 2.58, Mo60 2.60"}, "bader_charges_e": {"Mo54": 0.1, "Mo55": 0.15, "Mo59": -0.01, "Mo65": 0.81, "Cl70": -0.65}, "work_function_eV": 4.33, "d_band_centres_from_the_fermi_level_eV": {"Mo54": -0.45, "Mo55": -0.45, "Mo59": -0.42, "Mo65": -0.52}, "dipole_e_Å": 0.3}, {"state": "the surface after the step", "is": "a minimum", "bonded_neighbours_Å": {"Mo54": "10 Mo at 2.65 to 3.14", "Mo55": "10 Mo at 2.65 to 3.14", "Mo59": "10 Mo at 2.65 to 3.14"}, "bader_charges_e": {"Mo54": -0.07, "Mo55": -0.07, "Mo59": -0.07}, "work_function_eV": 4.74, "dipole_e_Å": 0.08}, {"state": "the leaving gas", "is": "a molecule of MoOCl₄", "lengths_Å": {"Mo65–Cl70": 2.29}, "bonded_neighbours_Å": {"Mo65": "O66 1.65, Cl67 2.29, Cl70 2.29, Cl68 2.29, Cl69 2.29", "Cl70": "Mo65 2.29"}, "bader_charges_e": {"Mo65": 2.39, "Cl70": -0.44}, "homo_lumo_gap_eV": {"r²SCAN+rVV10": 1.66}}]}, "structures": {"about": "Positions in Å of the reacting groups and the atoms that hold them, with the vacuum along +z. The minima and saddles are r²SCAN+rVV10's. The slab is periodic in its plane, so two bonded atoms may be printed a cell apart.", "the surface before the step": "Mo49 3.66 5.06 12.63; Mo50 2.75 7.79 12.59; Mo51 1.79 10.25 12.67; Mo53 6.34 5.09 12.64; Mo54 5.45 7.70 12.61; Mo55 4.60 10.25 12.56; Mo56 7.21 2.61 12.65; Mo59 7.35 10.23 12.60; Mo60 -0.86 2.55 12.58; Mo61 0.87 5.12 12.68; Mo62 -0.07 7.68 12.61; Mo64 1.83 2.58 12.70; Mo65 2.40 6.35 14.49; O66 2.25 4.25 14.00; Cl67 -0.02 6.31 14.87; Cl68 2.42 8.88 14.94; Cl69 4.97 6.12 14.74; Cl70 4.93 11.90 14.51", "the surface after the step": "Mo49 3.63 5.13 12.59; Mo50 2.72 7.70 12.59; Mo51 1.81 10.27 12.59; Mo53 6.35 5.13 12.59; Mo54 5.45 7.70 12.59; Mo55 4.54 10.27 12.59; Mo56 7.26 2.57 12.59; Mo59 7.26 10.27 12.59; Mo60 6.35 12.84 12.59; Mo61 0.91 5.13 12.59; Mo62 10.89 7.70 12.59; Mo64 9.07 12.84 12.58"}, "run_times": ["search for an adatom's site with the learned potential PET-MAD and D3(BJ), 2 runs (70 atoms): 569 to 756 s each on 16 vCPUs (AMD EPYC).", "r²SCAN+rVV10 relaxation, with the learned potential PET-MAD choosing the steps, 8 runs (64 to 70 atoms): 150 to 331 s each on 16 vCPUs (AMD EPYC, AMD EPYC 9755).", "r²SCAN+rVV10 single point, with a search for lower electronic states, 8 runs (64 to 70 atoms): 498 to 1,904 s each on 16 vCPUs (AMD EPYC, AMD EPYC 9755, Intel Xeon).", "r²SCAN+rVV10 relaxations of a molecule in the DFT code, from several shapes and spins (6 atoms): 141 s on 8 vCPUs (Intel Xeon).", "search for the step's paths with the learned potential PET-MAD and D3(BJ), 2 runs (70 atoms): 1,159 to 4,479 s each on 16 vCPUs (AMD EPYC).", "starts for a second search with the learned potential PET-MAD and D3(BJ), 2 runs (70 atoms): 222 to 385 s each on 8 vCPUs (AMD EPYC).", "searches for saddles and their ends with a learned potential, and not DFT, 2 runs (70 atoms): 116 to 149 s each on one shared H100.", "r²SCAN+rVV10 search for saddles and their ends in the DFT code, with the learned potential PET-MAD choosing the steps, 2 runs (70 atoms): 4,760 to 19,010 s each on 16 vCPUs (Intel Xeon).", "search for the lowest product with the learned potential PET-MAD and D3(BJ) (70 atoms): 148 s on 16 vCPUs (AMD EPYC).", "r²SCAN+rVV10 relaxation of a molecule in the DFT code, with the learned potential PET-MAD choosing the steps, 2 runs (6 atoms): 37 to 38 s each on 8 vCPUs (AMD EPYC).", "r²SCAN+rVV10 single point of a molecule in the DFT code, with a search for lower electronic states, 2 runs (6 atoms): 50 to 56 s each on 8 vCPUs (AMD EPYC).", "rev-vdW-DF2 single point of a molecule in the DFT code, with a search for lower electronic states (6 atoms): 27 s on 8 vCPUs (AMD EPYC).", "RPBE single point of a molecule in the DFT code, with a search for lower electronic states (6 atoms): 15 s on 8 vCPUs (AMD EPYC).", "rev-vdW-DF2 single point, with a search for lower electronic states, 3 runs (64 to 70 atoms): 528 to 936 s each on 16 vCPUs (AMD EPYC 9755, Intel Xeon).", "RPBE single point, with a search for lower electronic states, 3 runs (64 to 70 atoms): 314 to 634 s each on 16 vCPUs (AMD EPYC, AMD EPYC 9755).", "r²SCAN+rVV10 force constants by finite differences in the DFT code, 2 runs (64 to 70 atoms): 672 to 3,906 s each on 16 vCPUs (AMD EPYC, AMD EPYC 9755).", "r²SCAN+rVV10 force constants by finite differences in the DFT code (6 atoms): 171 s on 8 vCPUs (AMD EPYC)."]}